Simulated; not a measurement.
{"material": "amorphous Hf₇₄Ti₁₄La₁₂ oxide", "nominal_atomic_percent": {"Hf": 25.17, "La": 4.08, "O": 65.99, "Ti": 4.76}, "how_its_cells_were_made": "The learned potential PET-MAD-S 1.6 cooled 6 melts of about 100 atoms (starting temperature 4200 to 4400 K) at 92 to 97 K/ps, with its pressure corrected to DFT's, to 45% of their starting temperature, and then to 300 K in a few ps. VASP, in r²SCAN+rVV10 without spin, then relaxed each glass's atoms and volume at 0 K. Springs kept the hot anions from pairing. So fast a quench leaves more disorder than a real glass has, and the composition may really crystallise or unmix.", "cell": "Number 4 of 6. One cell's values scatter about the glass's.", "atoms_in_the_cell": {"Hf": 25, "La": 4, "O": 66, "Ti": 5}, "structure": {"method": "A learned potential's quench, last relaxed in r²SCAN+rVV10 by our DFT code.", "cubic_cell_side_angstrom": 10.754, "positions_angstrom": {"Hf": [[3.65, 9.61, 0.64], [2.29, 7.72, 3.46], [8.96, 4.61, 2.98], [6.27, 0.34, 10.01], [8.32, 2.66, 0.1], [5.67, 4.64, 0.43], [1.14, 4.35, 1.73], [4.21, 6.22, 6.24], [6.92, 5.28, 8.28], [9.37, 8.49, 9.03], [7.07, 4.3, 5.25], [2.8, 4.91, 9.0], [3.47, 2.13, 1.15], [5.22, 10.22, 3.75], [0.9, 10.66, 7.43], [6.14, 7.23, 2.85], [4.08, 4.82, 3.33], [1.3, 7.45, 0.1], [6.36, 2.31, 2.8], [10.03, 5.19, 9.84], [2.75, 8.26, 8.18], [9.11, 7.82, 1.45], [10.34, 9.05, 4.65], [7.21, 8.03, 6.28], [1.89, 0.27, 3.74]], "La": [[10.7, 6.05, 6.55], [4.33, 2.57, 6.68], [0.36, 0.57, 0.41], [8.27, 1.11, 7.07]], "O": [[3.28, 9.53, 4.12], [5.86, 6.23, 9.84], [8.19, 6.52, 2.75], [2.59, 3.26, 2.89], [6.05, 5.43, 3.91], [5.18, 9.12, 9.98], [2.54, 3.07, 8.04], [2.31, 1.82, 5.13], [1.58, 2.66, 0.67], [9.17, 9.39, 2.85], [4.86, 3.48, 1.95], [0.77, 4.71, 8.48], [7.74, 9.49, 9.95], [7.0, 8.01, 1.17], [4.05, 6.87, 4.28], [9.03, 1.3, 1.39], [6.38, 8.52, 4.46], [9.06, 10.75, 5.01], [0.89, 10.33, 5.43], [5.49, 3.08, 4.55], [1.13, 1.16, 9.03], [1.36, 5.34, 10.72], [0.03, 6.75, 1.65], [8.06, 2.95, 3.91], [4.6, 4.87, 7.78], [0.95, 9.26, 3.13], [0.95, 8.62, 7.48], [3.24, 4.51, 5.24], [4.98, 9.02, 2.15], [6.4, 6.09, 6.36], [2.41, 0.27, 1.64], [6.49, 1.71, 0.72], [2.97, 6.88, 9.66], [4.28, 0.7, 10.7], [2.36, 5.73, 2.7], [2.59, 8.09, 1.49], [10.55, 1.66, 6.96], [8.66, 6.8, 10.47], [0.05, 7.02, 9.15], [9.81, 4.25, 1.03], [3.95, 3.88, 10.43], [7.88, 1.34, 9.36], [3.07, 10.25, 7.56], [6.88, 3.47, 7.04], [7.1, 4.02, 9.85], [7.35, 3.92, 1.67], [4.97, 6.05, 1.71], [4.6, 8.13, 7.05], [9.76, 10.19, 8.12], [7.02, 0.47, 3.3], [7.51, 7.51, 8.31], [0.07, 0.99, 3.14], [6.85, 9.8, 7.04], [4.53, 1.1, 2.8], [4.95, 0.34, 5.64], [10.33, 8.93, 0.09], [2.5, 6.4, 7.19], [8.9, 5.24, 8.12], [2.17, 9.25, 10.0], [9.95, 3.04, 9.52], [0.78, 7.33, 4.75], [8.83, 5.19, 4.97], [5.43, 0.85, 8.22], [0.66, 3.85, 6.13], [9.14, 8.01, 6.03], [0.14, 4.11, 3.48]], "Ti": [[1.63, 3.46, 4.73], [4.94, 10.17, 7.15], [6.63, 7.92, 10.13], [0.63, 2.78, 8.16], [9.0, 0.47, 3.22]]}}, "density": {"method": "The volume that VASP's r²SCAN+rVV10 gave after the learned potential's quench.", "known_error": "It was 4% from the measured density (root mean square) in 45 oxide glasses and dense films.", "g_per_cm3": 8.43}, "thermal_conductivity": {"method": "Calculated by the harmonic theory of Allen and Feldman, in r²SCAN+rVV10 without spin, by our plane-wave PAW DFT code. That relaxed the cell's atoms again at its volume, to 0.003 eV/Å, and found its force constants by perturbation theory, at 500 eV and Γ. They were interpolated to 4×4×4 wavevectors, with the long-ranged forces of the Born charges. A mode's diffusivity sums its couplings to the others by the heat flux, and we gave that sum's delta function a Gaussian's standard deviation of 1.1 meV, which is four spacings of the lower half of the modes. The modes have Bose–Einstein statistics, and the structure is frozen at every temperature. Anharmonicity, the long free paths of sound waves, any electrons' heat and a film's interfaces are left out.", "known_error": "It usually reads low, and it failed its check on films. For about 55 bulk oxide glasses at room temperature, it gave a median 0.8 of the measured value, and 0.65 to 1.1 for eight in ten. About a quarter of those were measured as diffusivities, which we multiplied by our own heat capacities. For 19 oxide and nitride films the median was 0.8 too, but that range was 0.5 to 1.6, and it predicted the changes between one laboratory's films no better than assuming none. In–Zn and In–Ga–Zn oxides read 0.45 to 0.75, and no oxide of Hf or Zr could be checked. Other temperatures are nearly unchecked, and the cold values can be much lower still, as Si₃N₄'s was at 100 K.", "at_300_k_w_per_m_k": 0.801, "along_x_y_and_z_at_300_k_w_per_m_k": [0.829, 0.78, 0.794], "by_temperature_w_per_m_k": {"100 K": 0.392, "150 K": 0.543, "200 K": 0.658, "250 K": 0.742, "300 K": 0.801, "400 K": 0.875, "500 K": 0.915, "600 K": 0.939}}, "dielectric_response": {"method": "Perturbation theory in r²SCAN+rVV10 by our DFT code, on a shifted 2×2×2 mesh, with the ions' part from the harmonic modes at Γ. One soft mode can dominate that part in a cell.", "known_error": "These weren't themselves checked against measurements. In 356 oxide cells both constants were a median 2% above those of a method in VASP, whose static constant erred by about 25% against measured oxides. That one was 1.6 to 1.8 times too high for five of nine films with much La or Zr, and only 0.4 to 0.6 of the four highest measured constants, those of Nb₂O₅, SrTa₂O₆, LaLuO₃ and a bismuth borate.", "electronic_dielectric_constant": 4.54, "static_dielectric_constant": 22.1, "mean_born_charges_e": {"Hf": 4.98, "La": 4.5, "O": -2.52, "Ti": 4.82}}, "run_times": ["r²SCAN+rVV10 relaxation, perturbation theory with a field and Allen–Feldman sums in our DFT code (100 atoms): 976 s on 16 vCPUs (AMD EPYC)."]}